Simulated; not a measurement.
{"formula": "PbSn2Cl6", "space_group": "P2_1/c", "property": "electric field gradients and quadrupole couplings", "method": {"name": "r²SCAN+rVV10", "program": "dft", "known_error": "In our tests on 74 crystals, 83 quadrupole couplings of various elements lay typically 10% from the measured ones, and within 25% four times in five, though small ones can be far off."}, "notes": ["The gradients are for atoms at rest. Vzz is the tensor's principal value of largest size. A coupling is the size of eQVzz/h, for the isotope's tabulated quadrupole moment Q (Stone, IAEA, INDC(NDS)-0833, 2021). A site's number counts its element's sites in the structure's order.", "Spin–orbit coupling is left out, which can move the gradients at and beside Pb and Sn. In our tests it moved some heavy elements' by next to nothing, and Bi's in Bi₂Se₃ by over half.", "We haven't compared a gradient at Pb with measurement, so the known error doesn't cover it.", "The remaining notes are on the crystal's structure and ground state.", "Without spin–orbit coupling, the gap in r²SCAN+rVV10 of a halide of Tl or Pb is typically about 10% too narrow.", "With spin–orbit coupling a gap in r²SCAN+rVV10 is usually too narrow, so it needn't be nearer the real one than the gap without."], "caution": "Some of these results are doubtful; see the notes after them.", "structure": {"cell": {"a": 7.641, "b": 4.846, "c": 15.166, "beta": 119.6}, "sites": [["Pb", "2a", 0, 0, 0], ["Sn", "4e", 0.3283, 0.0994, 0.8325], ["Cl", "4e", 0.0943, 0.7684, 0.3567], ["Cl", "4e", 0.2919, 0.754, 0.6884], ["Cl", "4e", 0.383, 0.245, 0.0449]], "relaxed_in": "r²SCAN+rVV10", "starting_structure": "a calculated one from the Alexandria database"}, "values": {"sites": {"Pb": {"Vzz_1e21_V_per_m2": 17.5, "asymmetry": 0.14}, "Sn": {"Vzz_1e21_V_per_m2": -9.02, "asymmetry": 0.11}, "Cl1": {"Vzz_1e21_V_per_m2": 7.24, "asymmetry": 0.9, "Vzz_axis": "towards a neighbouring Sn", "isotope": "35Cl", "quadrupole_coupling_size_MHz": 14.3, "highest_NQR_line_MHz": 8.05}, "Cl2": {"Vzz_1e21_V_per_m2": 10.5, "asymmetry": 0.51, "Vzz_axis": "towards a neighbouring Sn", "isotope": "35Cl", "quadrupole_coupling_size_MHz": 20.8, "highest_NQR_line_MHz": 10.8}, "Cl3": {"Vzz_1e21_V_per_m2": 7.2, "asymmetry": 0.41, "Vzz_axis": "at 16° to its shortest bond (to Sn)", "isotope": "35Cl", "quadrupole_coupling_size_MHz": 14.2, "highest_NQR_line_MHz": 7.32}}}, "ground_state": {"method": "r²SCAN+rVV10", "program": "dft", "energy_above_hull_meV_per_atom": 32, "magnetic_order": "none"}, "notes_on_the_results": {"notes": ["By Löwdin's projections, Cl1's p orbital along the axis of Vzz holds 1.72 electrons, and the two across it 1.86 each on average; Cl2's p orbital along the axis of Vzz holds 1.68 electrons, and the two across it 1.89 each on average; Cl3's p orbital along the axis of Vzz holds 1.72 electrons, and the two across it 1.86 each on average. These counts move charge from anions to cations, so they compare only between sites with like neighbours, and to about 0.03 electron. In our tests such counts followed large changes of a gradient, but not always those of about 10%.", "Where the asymmetry is near 1, Vzz's sign and axis say little.", "The remaining notes are on the crystal's structure and ground state.", "The crystal's relaxation moved far from the starting structure."]}, "run_times": {"this_property": ["r²SCAN+rVV10 single point with electric field gradients (18 atoms, 80 k-points): 10 s on 16 vCPUs (AMD EPYC).", "r²SCAN+rVV10 single point (18 atoms, 80 k-points): 20 s on 16 vCPUs (Intel Xeon).", "Together these used 8.0 vCPU-minutes."]}}